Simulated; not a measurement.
{"formula": "Y8C4Bi", "space_group": "C2/m", "property": "magnetic moments under pressure", "method": {"name": "r²SCAN, from cells of slightly less and more volume with the shape and atoms relaxed, at 0 K", "program": "dft", "known_error": "In our tests of r²SCAN on three strongly magnetic metals, the net moment's fall with pressure was within 12% of the measured one in two of them, but three times too small in YFe₂, and in 29 crystals whose d ln m/d ln V was 1 or more, another meta-GGA found no magnetic order in half, and typically differed by a factor of two in the rest."}, "notes": ["The values leave out spin–orbit coupling.", "The remaining notes are on the crystal's structure and ground state.", "r²SCAN can give a metal moments that are too large, or that the real one lacks, and can choose the wrong order."], "caution": "Some of these results are doubtful; see the notes after them.", "values": {"log_moment_slope_with_log_volume": 0.6, "hydrostatic_bulk_modulus_GPa": 68.7}, "structure": {"cell": {"a": 17.699, "b": 3.701, "c": 12.469, "beta": 134.35}, "sites": [["Y", "4i", 0.0442, 0, 0.708], ["Y", "4i", 0.3084, 0, 0.9563], ["Y", "4i", 0.3475, 0, 0.6594], ["Y", "4i", 0.3482, 0, 0.392], ["C", "4i", 0.1542, 0, 0.4742], ["C", "4i", 0.3228, 0, 0.1667], ["Bi", "2a", 0, 0, 0]], "relaxed_in": "r²SCAN", "starting_structure": "a calculated one from the Alexandria database"}, "ground_state": {"method": "r²SCAN", "program": "dft", "energy_above_hull_meV_per_atom": 67, "magnetic_order": "ferromagnetic"}, "notes_on_the_results": {"notes": ["With 2% less and more volume (steps of 0.02 in ln V), and the shape and atoms relaxed, in the same magnetic order, the pressure changes by +1.43 and −1.32 GPa, which is a bulk modulus of 68.7 GPa. Each 1% of volume changes a by 0.38%, b by 0.25% and c by 0.41%, and the angles too.", "The integral of the spin density's size, which is 0.32 μB per atom, changes by −1.38% when squeezed and by +1.03% when stretched, so d ln m/d ln V is 0.60. The net moment changes by −0.036 and +0.020 μB per formula unit.", "Its elastic constants didn't settle whether the structure is mechanically stable, and these results are for it with its symmetry kept."]}, "run_times": {"this_property": ["r²SCAN relaxation in a fixed cell, 9 runs (13 atoms, 320 k-points, spin-polarised): from 81 s (1 step) to 3.2 min (5 steps) on 16 vCPUs (Intel Xeon), summing to 18 min."]}}